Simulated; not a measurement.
{"material": "amorphous La₀.₆Nb₀.₄O₁.₉ on GaN", "family": "amorphous insulators on GaN and silicon carbide", "design": {"channel": "GaN", "host": "La", "guest": "Nb", "share": 0.4, "nitrogen": 0}, "what": "one periodic stack of amorphous La₀.₆Nb₀.₄O₁.₉ and GaN(0001), with two interfaces", "formula": "Ga120La20Nb14H18N120O74", "method": "Quenched from the melt with the learned potential PET-MAD, and partly relaxed in r²SCAN with the channel's inner planes held. The barriers use this stack's line-up, HSE06 edges for the channel, and dielectric-dependent PBE0 edges for the vibrating glass. The channel is two mirrored halves, whose backs are capped with hydrogen and face each other across a gap.", "check_against_measurements": {"summary": "Barriers for holes were compared with 18 photoemission values from three groups, mostly of simple oxides on GaN. A change of insulator within one group's values was 0.63 eV off, against 1.03 eV for predicting no change, but among the metal oxides alone it was hardly better than predicting no change. Barriers for electrons failed the same check (1.6 eV off, no better than no change), and oxynitrides, the interface's own dipole and the other properties are unchecked.", "properties": {"barrier for holes": {"bar": "missed, with an error in a change of 0.63 eV, where 0.5 was allowed and predicting no change gives 1.03", "least_change_taken_as_resolved": "0.65 eV"}}, "failed": {"barrier for electrons": "an error in a change of 1.63 eV, against a bar of 0.50 and 1.60 for predicting no change"}}, "known_limit": "Against 12 measured cases on GaN and SiC, ten of this method's conduction edges were within about 0.8 eV, as often high as low. MgO's was about 3 eV too low, and that of an oxide of Al and Ti 1.5 eV too high. So a change in the barrier for electrons between insulators was no better than predicting none.", "caveats": ["By our own rule, a cell is partly crystallised if its cations' strongest Bragg peak is over half a perfect crystal's. Glassy ones have 0.15 to 0.4 of it, and some lie between.", "The hybrid's gaps of these glasses can miss those of real films by about 2 eV either way. Silica's is 9.9 eV against a measured 8.9 (Afanas'ev and Stesmans, 2000), and MgO's barriers on GaN are 2.3 eV for holes and 0.1 for electrons, against a measured 1.2 and 2.8 (Supardan and colleagues, 2019)."], "against_photoemission": "This very pair wasn't compared. In the check's La₂O₃ on GaN, the barrier for holes is 0.97 eV below one group's measured value. This design may miss by another amount.", "quench_ps": 13.8, "partly_crystallised": false, "strongest_bragg_peak_of_the_cations": 0.292, "barriers_ev": {"electrons": 1.525, "holes": 0.707}, "r2scan_gap_at_one_k_point_ev": 2.41, "largest_force_left_ev_angstrom": 0.118, "structure_from_learned_potential": {"lattice_angstrom": [[9.567, 5.524, 0.0], [-9.567, 5.524, 0.0], [0.0, 0.0, 47.332]], "sites_fractional": [["Ga", 0.0021, 0.5067, 0.5905], ["Ga", 0.1739, 0.837, 0.5925], ["Ga", 0.0004, 0.0009, 0.5853], ["Ga", 0.1677, 0.3375, 0.593], ["Ga", 0.3466, 0.6698, 0.5941], ["Ga", 0.3362, 0.1685, 0.5952], ["Ga", 0.4944, 0.4954, 0.5922], ["Ga", 0.6649, 0.8399, 0.593], ["Ga", 0.5041, 0.0028, 0.5919], ["Ga", 0.667, 0.3332, 0.5934], ["Ga", 0.8281, 0.664, 0.5932], ["Ga", 0.8329, 0.1694, 0.592], ["N", 0.1759, 0.6713, 0.5799], ["N", 0.3356, 0.0038, 0.58], ["N", 0.1685, 0.1691, 0.5798], ["N", 0.3315, 0.4974, 0.5782], ["N", 0.5035, 0.8389, 0.5777], ["N", 0.5005, 0.3309, 0.5793], ["N", 0.6641, 0.6688, 0.5809], ["N", 0.8351, 0.003, 0.5781], ["N", 0.6685, 0.1704, 0.5784], ["N", 0.8313, 0.5013, 0.5789], ["N", 0.0004, 0.8316, 0.5799], ["N", 0.0014, 0.3372, 0.5797], ["Ga", 0.1694, 0.6675, 0.5382], ["Ga", 0.3343, 0.0012, 0.5383], ["Ga", 0.1695, 0.1694, 0.5375], ["Ga", 0.3333, 0.5002, 0.5377], ["Ga", 0.5, 0.8338, 0.5374], ["Ga", 0.5004, 0.3327, 0.5382], ["Ga", 0.6658, 0.6669, 0.5385], ["Ga", 0.8315, 0.0002, 0.5368], ["Ga", 0.6665, 0.1673, 0.5377], ["Ga", 0.832, 0.4992, 0.5377], ["Ga", 1.0, 0.8311, 0.5373], ["Ga", 0.0005, 0.3336, 0.538], ["N", 0.0, 0.5, 0.5244], ["N", 0.1667, 0.8333, 0.5244], ["N", 0.0, 0.0, 0.5244], ["N", 0.1667, 0.3333, 0.5244], ["N", 0.3333, 0.6667, 0.5244], ["N", 0.3333, 0.1667, 0.5244], ["N", 0.5, 0.5, 0.5244], ["N", 0.6667, 0.8333, 0.5244], ["N", 0.5, 0.0, 0.5244], ["N", 0.6667, 0.3333, 0.5244], ["N", 0.8333, 0.6667, 0.5244], ["N", 0.8333, 0.1667, 0.5244], ["Ga", 0.0, 0.5, 0.483], ["Ga", 0.1667, 0.8333, 0.483], ["Ga", 0.0, 0.0, 0.483], ["Ga", 0.1667, 0.3333, 0.483], ["Ga", 0.3333, 0.6667, 0.483], ["Ga", 0.3333, 0.1667, 0.483], ["Ga", 0.5, 0.5, 0.483], ["Ga", 0.6667, 0.8333, 0.483], ["Ga", 0.5, 0.0, 0.483], ["Ga", 0.6667, 0.3333, 0.483], ["Ga", 0.8333, 0.6667, 0.483], ["Ga", 0.8333, 0.1667, 0.483], ["N", 0.1667, 0.6667, 0.4695], ["N", 0.3333, 1.0, 0.4695], ["N", 0.1667, 0.1667, 0.4695], ["N", 0.3333, 0.5, 0.4695], ["N", 0.5, 0.8333, 0.4695], ["N", 0.5, 0.3333, 0.4695], ["N", 0.6667, 0.6667, 0.4695], ["N", 0.8333, 1.0, 0.4695], ["N", 0.6667, 0.1667, 0.4695], ["N", 0.8333, 0.5, 0.4695], ["N", 0.0, 0.8333, 0.4695], ["N", 1.0, 0.3333, 0.4695], ["Ga", 0.1667, 0.6667, 0.4282], ["Ga", 0.3333, 1.0, 0.4282], ["Ga", 0.1667, 0.1667, 0.4282], ["Ga", 0.3333, 0.5, 0.4282], ["Ga", 0.5, 0.8333, 0.4282], ["Ga", 0.5, 0.3333, 0.4282], ["Ga", 0.6667, 0.6667, 0.4282], ["Ga", 0.8333, 1.0, 0.4282], ["Ga", 0.6667, 0.1667, 0.4282], ["Ga", 0.8333, 0.5, 0.4282], ["Ga", 0.0, 0.8333, 0.4282], ["Ga", 1.0, 0.3333, 0.4282], ["N", 0.0, 0.5, 0.4146], ["N", 0.1667, 0.8333, 0.4146], ["N", 0.0, 0.0, 0.4146], ["N", 0.1667, 0.3333, 0.4146], ["N", 0.3333, 0.6667, 0.4146], ["N", 0.3333, 0.1667, 0.4146], ["N", 0.5, 0.5, 0.4146], ["N", 0.6667, 0.8333, 0.4146], ["N", 0.5, 0.0, 0.4146], ["N", 0.6667, 0.3333, 0.4146], ["N", 0.8333, 0.6667, 0.4146], ["N", 0.8333, 0.1667, 0.4146], ["Ga", 0.0, 0.5, 0.3733], ["Ga", 0.1667, 0.8333, 0.3733], ["Ga", 0.0, 0.0, 0.3733], ["Ga", 0.1667, 0.3333, 0.3733], ["Ga", 0.3333, 0.6667, 0.3733], ["Ga", 0.3333, 0.1667, 0.3733], ["Ga", 0.5, 0.5, 0.3733], ["Ga", 0.6667, 0.8333, 0.3733], ["Ga", 0.5, 0.0, 0.3733], ["Ga", 0.6667, 0.3333, 0.3733], ["Ga", 0.8333, 0.6667, 0.3733], ["Ga", 0.8333, 0.1667, 0.3733], ["N", 0.1667, 0.6667, 0.3598], ["N", 0.3333, 1.0, 0.3598], ["N", 0.1667, 0.1667, 0.3598], ["N", 0.3333, 0.5, 0.3598], ["N", 0.5, 0.8333, 0.3598], ["N", 0.5, 0.3333, 0.3598], ["N", 0.6667, 0.6667, 0.3598], ["N", 0.8333, 1.0, 0.3598], ["N", 0.6667, 0.1667, 0.3598], ["N", 0.8333, 0.5, 0.3598], ["N", 0.0, 0.8333, 0.3598], ["N", 1.0, 0.3333, 0.3598], ["H", 0.3333, 1.0, 0.3382], ["H", 0.1667, 0.1667, 0.3382], ["H", 0.3333, 0.5, 0.3382], ["H", 0.5, 0.8333, 0.3382], ["H", 0.6667, 0.6667, 0.3382], ["H", 0.6667, 0.1667, 0.3382], ["H", 0.8333, 0.5, 0.3382], ["H", 0.0, 0.8333, 0.3382], ["H", 1.0, 0.3333, 0.3382], ["Ga", 0.9942, 0.4956, 0.9972], ["Ga", 0.1595, 0.8293, 0.999], ["Ga", 0.0005, 0.0012, 0.9997], ["Ga", 0.1666, 0.3385, 0.0029], ["Ga", 0.3359, 0.6657, 0.9994], ["Ga", 0.3325, 0.17, 0.011], ["Ga", 0.5031, 0.504, 0.0005], ["Ga", 0.6715, 0.8334, 0.998], ["Ga", 0.493, 0.995, 0.0014], ["Ga", 0.6577, 0.3227, 0.9986], ["Ga", 0.8279, 0.6596, 0.0002], ["Ga", 0.8333, 0.1664, 0.9985], ["N", 0.1649, 0.6644, 0.0119], ["N", 0.326, 0.9978, 0.0146], ["N", 0.1641, 0.1689, 0.0147], ["N", 0.3359, 0.501, 0.0146], ["N", 0.5018, 0.8314, 0.0131], ["N", 0.5007, 0.3367, 0.0146], ["N", 0.6668, 0.6676, 0.0139], ["N", 0.8355, 0.0021, 0.0132], ["N", 0.6638, 0.1612, 0.0133], ["N", 0.8272, 0.4916, 0.0128], ["N", 0.9952, 0.8308, 0.0131], ["N", 0.9968, 0.3333, 0.0133], ["Ga", 0.1661, 0.6655, 0.0539], ["Ga", 0.3324, 0.9966, 0.0563], ["Ga", 0.1632, 0.1664, 0.0566], ["Ga", 0.3345, 0.5011, 0.0554], ["Ga", 0.5009, 0.8323, 0.0544], ["Ga", 0.5039, 0.3373, 0.0563], ["Ga", 0.6674, 0.668, 0.0548], ["Ga", 0.8329, 0.0002, 0.0543], ["Ga", 0.6672, 0.1664, 0.0545], ["Ga", 0.8332, 0.499, 0.0542], ["Ga", 0.9992, 0.8328, 0.0545], ["Ga", 0.9981, 0.3335, 0.0547], ["N", 0.0, 0.5, 0.0684], ["N", 0.1667, 0.8333, 0.0684], ["N", 0.0, 0.0, 0.0684], ["N", 0.1667, 0.3333, 0.0684], ["N", 0.3333, 0.6667, 0.0684], ["N", 0.3333, 0.1667, 0.0684], ["N", 0.5, 0.5, 0.0684], ["N", 0.6667, 0.8333, 0.0684], ["N", 0.5, 0.0, 0.0684], ["N", 0.6667, 0.3333, 0.0684], ["N", 0.8333, 0.6667, 0.0684], ["N", 0.8333, 0.1667, 0.0684], ["Ga", 0.0, 0.5, 0.1097], ["Ga", 0.1667, 0.8333, 0.1097], ["Ga", 0.0, 0.0, 0.1097], ["Ga", 0.1667, 0.3333, 0.1097], ["Ga", 0.3333, 0.6667, 0.1097], ["Ga", 0.3333, 0.1667, 0.1097], ["Ga", 0.5, 0.5, 0.1097], ["Ga", 0.6667, 0.8333, 0.1097], ["Ga", 0.5, 0.0, 0.1097], ["Ga", 0.6667, 0.3333, 0.1097], ["Ga", 0.8333, 0.6667, 0.1097], ["Ga", 0.8333, 0.1667, 0.1097], ["N", 0.1667, 0.6667, 0.1233], ["N", 0.3333, 1.0, 0.1233], ["N", 0.1667, 0.1667, 0.1233], ["N", 0.3333, 0.5, 0.1233], ["N", 0.5, 0.8333, 0.1233], ["N", 0.5, 0.3333, 0.1233], ["N", 0.6667, 0.6667, 0.1233], ["N", 0.8333, 1.0, 0.1233], ["N", 0.6667, 0.1667, 0.1233], ["N", 0.8333, 0.5, 0.1233], ["N", 0.0, 0.8333, 0.1233], ["N", 1.0, 0.3333, 0.1233], ["Ga", 0.1667, 0.6667, 0.1646], ["Ga", 0.3333, 1.0, 0.1646], ["Ga", 0.1667, 0.1667, 0.1646], ["Ga", 0.3333, 0.5, 0.1646], ["Ga", 0.5, 0.8333, 0.1646], ["Ga", 0.5, 0.3333, 0.1646], ["Ga", 0.6667, 0.6667, 0.1646], ["Ga", 0.8333, 1.0, 0.1646], ["Ga", 0.6667, 0.1667, 0.1646], ["Ga", 0.8333, 0.5, 0.1646], ["Ga", 0.0, 0.8333, 0.1646], ["Ga", 1.0, 0.3333, 0.1646], ["N", 0.0, 0.5, 0.1781], ["N", 0.1667, 0.8333, 0.1781], ["N", 0.0, 0.0, 0.1781], ["N", 0.1667, 0.3333, 0.1781], ["N", 0.3333, 0.6667, 0.1781], ["N", 0.3333, 0.1667, 0.1781], ["N", 0.5, 0.5, 0.1781], ["N", 0.6667, 0.8333, 0.1781], ["N", 0.5, 0.0, 0.1781], ["N", 0.6667, 0.3333, 0.1781], ["N", 0.8333, 0.6667, 0.1781], ["N", 0.8333, 0.1667, 0.1781], ["Ga", 0.0, 0.5, 0.2195], ["Ga", 0.1667, 0.8333, 0.2195], ["Ga", 0.0, 0.0, 0.2195], ["Ga", 0.1667, 0.3333, 0.2195], ["Ga", 0.3333, 0.6667, 0.2195], ["Ga", 0.3333, 0.1667, 0.2195], ["Ga", 0.5, 0.5, 0.2195], ["Ga", 0.6667, 0.8333, 0.2195], ["Ga", 0.5, 0.0, 0.2195], ["Ga", 0.6667, 0.3333, 0.2195], ["Ga", 0.8333, 0.6667, 0.2195], ["Ga", 0.8333, 0.1667, 0.2195], ["N", 0.1667, 0.6667, 0.233], ["N", 0.3333, 1.0, 0.233], ["N", 0.1667, 0.1667, 0.233], ["N", 0.3333, 0.5, 0.233], ["N", 0.5, 0.8333, 0.233], ["N", 0.5, 0.3333, 0.233], ["N", 0.6667, 0.6667, 0.233], ["N", 0.8333, 1.0, 0.233], ["N", 0.6667, 0.1667, 0.233], ["N", 0.8333, 0.5, 0.233], ["N", 0.0, 0.8333, 0.233], ["N", 1.0, 0.3333, 0.233], ["H", 0.3333, 1.0, 0.2546], ["H", 0.1667, 0.1667, 0.2546], ["H", 0.3333, 0.5, 0.2546], ["H", 0.5, 0.8333, 0.2546], ["H", 0.6667, 0.6667, 0.2546], ["H", 0.6667, 0.1667, 0.2546], ["H", 0.8333, 0.5, 0.2546], ["H", 0.0, 0.8333, 0.2546], ["H", 1.0, 0.3333, 0.2546], ["La", 0.6382, 0.8005, 0.7978], ["O", 0.9951, 0.8445, 0.674], ["O", 0.983, 0.7468, 0.7344], ["O", 0.3182, 0.1664, 0.6338], ["O", 0.3448, 0.0248, 0.8531], ["La", 0.6578, 0.0079, 0.7254], ["O", 0.179, 0.3589, 0.9637], ["O", 0.6109, 0.2886, 0.9612], ["O", 0.4949, 0.8351, 0.8515], ["La", 0.2786, 0.0296, 0.6765], ["O", 0.3222, 0.3707, 0.8432], ["O", 0.1297, 0.9986, 0.7201], ["O", 0.7914, 0.3972, 0.69], ["O", 0.6211, 0.8009, 0.7488], ["Nb", 0.6321, 0.3404, 0.7638], ["O", 0.1371, 0.995, 0.9064], ["O", 0.7188, 0.6735, 0.701], ["O", 0.8204, 0.7751, 0.8789], ["O", 0.2947, 0.636, 0.7404], ["O", 0.4809, 0.4529, 0.6304], ["O", 0.9815, 0.4935, 0.9581], ["O", 0.7108, 0.8896, 0.6312], ["O", 0.8293, 0.6604, 0.6328], ["La", 0.3115, 0.0693, 0.9439], ["O", 0.7687, 0.9404, 0.8405], ["O", 0.5612, 0.699, 0.8887], ["O", 0.8866, 0.1671, 0.7555], ["O", 0.337, 0.6396, 0.9608], ["Nb", 0.2997, 0.6722, 0.7802], ["La", 0.5885, 0.6731, 0.6553], ["Nb", 0.1808, 0.9006, 0.7472], ["La", 0.1658, 0.6664, 0.9329], ["O", 0.968, 0.664, 0.9101], ["La", 0.9758, 0.5564, 0.8074], ["O", 0.1553, 0.8402, 0.9601], ["Nb", 0.0599, 0.9655, 0.8075], ["O", 0.8415, 0.5733, 0.8472], ["O", 0.5511, 0.2982, 0.7988], ["La", 0.0218, 0.5379, 0.7286], ["O", 0.0815, 0.1754, 0.8055], ["La", 0.0265, 0.1878, 0.9302], ["O", 0.5867, 0.8658, 0.6817], ["La", 0.4724, 0.5865, 0.7305], ["O", 0.6175, 0.4547, 0.8899], ["O", 0.4503, 0.8421, 0.7868], ["La", 0.0642, 0.8169, 0.8708], ["O", 0.9995, 0.538, 0.629], ["La", 0.349, 0.588, 0.8588], ["O", 0.5504, 0.103, 0.6793], ["La", 0.6336, 0.9987, 0.9386], ["Nb", 0.7007, 0.5946, 0.8633], ["O", 0.8233, 0.986, 0.9046], ["O", 0.1009, 0.2484, 0.8849], ["O", 0.8274, 0.1668, 0.6304], ["O", 0.5939, 0.6163, 0.8349], ["La", 0.2914, 0.2068, 0.8769], ["Nb", 0.3209, 0.3407, 0.6554], ["O", 0.8012, 0.13, 0.6834], ["Nb", 0.4234, 0.9433, 0.8738], ["O", 0.7023, 0.8535, 0.9599], ["O", 0.0514, 0.6319, 0.6816], ["La", 0.9713, 0.3532, 0.6614], ["Nb", 0.3418, 0.4718, 0.9414], ["O", 0.626, 0.0136, 0.8872], ["O", 0.0588, 0.3791, 0.7047], ["O", 0.6104, 0.1858, 0.7452], ["O", 0.0816, 0.0264, 0.8465], ["O", 0.505, 0.5124, 0.961], ["O", 0.811, 0.6395, 0.9616], ["Nb", 0.0027, 0.6918, 0.6499], ["O", 0.4336, 0.0454, 0.9076], ["O", 0.2836, 0.5298, 0.9092], ["O", 0.0594, 0.805, 0.8195], ["O", 0.866, 0.9591, 0.7166], ["O", 0.2637, 0.773, 0.884], ["O", 0.2072, 0.0278, 0.7787], ["O", 0.8248, 0.472, 0.7663], ["O", 0.3227, 0.9286, 0.7248], ["O", 0.1539, 0.7372, 0.7693], ["Nb", 0.8966, 0.8152, 0.7084], ["O", 0.4511, 0.9758, 0.9639], ["La", 0.0691, 0.1844, 0.7184], ["O", 0.1639, 0.8378, 0.6327], ["O", 0.1769, 0.3455, 0.6327], ["Nb", 0.6671, 0.0119, 0.6544], ["O", 0.2111, 0.6116, 0.8185], ["O", 0.3811, 0.489, 0.681], ["O", 0.31, 0.2939, 0.9255], ["O", 0.414, 0.5803, 0.7853], ["La", 0.3593, 0.3433, 0.7958], ["La", 0.7678, 0.4576, 0.933], ["O", 0.8369, 0.1698, 0.9591], ["Nb", 0.6264, 0.2924, 0.6709], ["O", 0.6736, 0.3258, 0.6328], ["La", 0.9631, 0.1668, 0.8484], ["O", 0.1923, 0.187, 0.6783], ["O", 0.0398, 0.0289, 0.9614], ["O", 0.5256, 0.0012, 0.6301], ["O", 0.4699, 0.3027, 0.6805], ["O", 0.1866, 0.3093, 0.7598], ["O", 0.4258, 0.6744, 0.6275], ["La", 0.8963, 0.8294, 0.9329], ["O", 0.5196, 0.4149, 0.7511], ["Nb", 0.0198, 0.2808, 0.781], ["Nb", 0.6829, 0.8776, 0.8757], ["O", 0.0752, 0.4686, 0.7723], ["O", 0.9356, 0.3077, 0.8149], ["O", 0.8906, 0.8894, 0.7913]]}, "structure_after_r2scan": {"lattice_angstrom": [[9.567, 5.524, 0.0], [-9.567, 5.524, 0.0], [0.0, 0.0, 47.332]], "sites_fractional": [["Ga", 0.0026, 0.5062, 0.5907], ["Ga", 0.1753, 0.8377, 0.5928], ["Ga", 0.9955, 0.9986, 0.5866], ["Ga", 0.1672, 0.3359, 0.5929], ["Ga", 0.3515, 0.6707, 0.5923], ["Ga", 0.3356, 0.1689, 0.5951], ["Ga", 0.4955, 0.499, 0.5931], ["Ga", 0.6498, 0.8259, 0.596], ["Ga", 0.5061, 0.0039, 0.592], ["Ga", 0.6666, 0.3335, 0.5935], ["Ga", 0.8293, 0.6637, 0.5929], ["Ga", 0.8314, 0.1661, 0.592], ["N", 0.1776, 0.6713, 0.5801], ["N", 0.3369, 0.0047, 0.5802], ["N", 0.1658, 0.1666, 0.5799], ["N", 0.3306, 0.4949, 0.5778], ["N", 0.5035, 0.8422, 0.5766], ["N", 0.5001, 0.3321, 0.5794], ["N", 0.666, 0.6672, 0.5803], ["N", 0.829, 0.9976, 0.5787], ["N", 0.6692, 0.1716, 0.5784], ["N", 0.8324, 0.5008, 0.5788], ["N", 0.0018, 0.832, 0.5801], ["N", 0.0011, 0.3363, 0.5797], ["Ga", 0.1696, 0.6677, 0.5383], ["Ga", 0.3348, 0.0014, 0.5385], ["Ga", 0.1687, 0.1686, 0.5379], ["Ga", 0.3334, 0.4996, 0.5376], ["Ga", 0.5011, 0.8347, 0.5371], ["Ga", 0.5004, 0.3332, 0.5385], ["Ga", 0.6661, 0.6672, 0.5388], ["Ga", 0.8304, 0.9992, 0.5377], ["Ga", 0.6665, 0.1674, 0.5379], ["Ga", 0.8319, 0.4992, 0.5379], ["Ga", 1.0, 0.8315, 0.5377], ["Ga", 0.0003, 0.3334, 0.5382], ["N", 0.0, 0.5, 0.5244], ["N", 0.1667, 0.8333, 0.5244], ["N", 0.0, 0.0, 0.5244], ["N", 0.1667, 0.3333, 0.5244], ["N", 0.3333, 0.6667, 0.5244], ["N", 0.3333, 0.1667, 0.5244], ["N", 0.5, 0.5, 0.5244], ["N", 0.6667, 0.8333, 0.5244], ["N", 0.5, 0.0, 0.5244], ["N", 0.6667, 0.3333, 0.5244], ["N", 0.8333, 0.6667, 0.5244], ["N", 0.8333, 0.1667, 0.5244], ["Ga", 0.0, 0.5, 0.483], ["Ga", 0.1667, 0.8333, 0.483], ["Ga", 0.0, 0.0, 0.483], ["Ga", 0.1667, 0.3333, 0.483], ["Ga", 0.3333, 0.6667, 0.483], ["Ga", 0.3333, 0.1667, 0.483], ["Ga", 0.5, 0.5, 0.483], ["Ga", 0.6667, 0.8333, 0.483], ["Ga", 0.5, 0.0, 0.483], ["Ga", 0.6667, 0.3333, 0.483], ["Ga", 0.8333, 0.6667, 0.483], ["Ga", 0.8333, 0.1667, 0.483], ["N", 0.1667, 0.6667, 0.4695], ["N", 0.3333, 1.0, 0.4695], ["N", 0.1667, 0.1667, 0.4695], ["N", 0.3333, 0.5, 0.4695], ["N", 0.5, 0.8333, 0.4695], ["N", 0.5, 0.3333, 0.4695], ["N", 0.6667, 0.6667, 0.4695], ["N", 0.8333, 1.0, 0.4695], ["N", 0.6667, 0.1667, 0.4695], ["N", 0.8333, 0.5, 0.4695], ["N", 0.0, 0.8333, 0.4695], ["N", 1.0, 0.3333, 0.4695], ["Ga", 0.1667, 0.6667, 0.4282], ["Ga", 0.3333, 1.0, 0.4282], ["Ga", 0.1667, 0.1667, 0.4282], ["Ga", 0.3333, 0.5, 0.4282], ["Ga", 0.5, 0.8333, 0.4282], ["Ga", 0.5, 0.3333, 0.4282], ["Ga", 0.6667, 0.6667, 0.4282], ["Ga", 0.8333, 1.0, 0.4282], ["Ga", 0.6667, 0.1667, 0.4282], ["Ga", 0.8333, 0.5, 0.4282], ["Ga", 0.0, 0.8333, 0.4282], ["Ga", 1.0, 0.3333, 0.4282], ["N", 0.0, 0.5, 0.4146], ["N", 0.1667, 0.8333, 0.4146], ["N", 0.0, 0.0, 0.4146], ["N", 0.1667, 0.3333, 0.4146], ["N", 0.3333, 0.6667, 0.4146], ["N", 0.3333, 0.1667, 0.4146], ["N", 0.5, 0.5, 0.4146], ["N", 0.6667, 0.8333, 0.4146], ["N", 0.5, 0.0, 0.4146], ["N", 0.6667, 0.3333, 0.4146], ["N", 0.8333, 0.6667, 0.4146], ["N", 0.8333, 0.1667, 0.4146], ["Ga", 0.0, 0.5, 0.3733], ["Ga", 0.1667, 0.8333, 0.3733], ["Ga", 0.0, 0.0, 0.3733], ["Ga", 0.1667, 0.3333, 0.3733], ["Ga", 0.3333, 0.6667, 0.3733], ["Ga", 0.3333, 0.1667, 0.3733], ["Ga", 0.5, 0.5, 0.3733], ["Ga", 0.6667, 0.8333, 0.3733], ["Ga", 0.5, 0.0, 0.3733], ["Ga", 0.6667, 0.3333, 0.3733], ["Ga", 0.8333, 0.6667, 0.3733], ["Ga", 0.8333, 0.1667, 0.3733], ["N", 0.1667, 0.6667, 0.3598], ["N", 0.3333, 1.0, 0.3598], ["N", 0.1667, 0.1667, 0.3598], ["N", 0.3333, 0.5, 0.3598], ["N", 0.5, 0.8333, 0.3598], ["N", 0.5, 0.3333, 0.3598], ["N", 0.6667, 0.6667, 0.3598], ["N", 0.8333, 1.0, 0.3598], ["N", 0.6667, 0.1667, 0.3598], ["N", 0.8333, 0.5, 0.3598], ["N", 0.0, 0.8333, 0.3598], ["N", 1.0, 0.3333, 0.3598], ["H", 0.3333, 1.0, 0.3382], ["H", 0.1667, 0.1667, 0.3382], ["H", 0.3333, 0.5, 0.3382], ["H", 0.5, 0.8333, 0.3382], ["H", 0.6667, 0.6667, 0.3382], ["H", 0.6667, 0.1667, 0.3382], ["H", 0.8333, 0.5, 0.3382], ["H", 0.0, 0.8333, 0.3382], ["H", 1.0, 0.3333, 0.3382], ["Ga", 0.9962, 0.4962, 0.9964], ["Ga", 0.1592, 0.8276, 0.9995], ["Ga", 0.0008, 0.9998, 0.9996], ["Ga", 0.1661, 0.338, 0.0024], ["Ga", 0.3354, 0.6652, 0.9991], ["Ga", 0.3331, 0.1699, 0.0104], ["Ga", 0.5026, 0.5036, 0.0002], ["Ga", 0.6722, 0.8319, 0.9986], ["Ga", 0.4954, 0.9987, 0.0022], ["Ga", 0.6606, 0.3245, 0.9985], ["Ga", 0.8279, 0.6584, 0.9997], ["Ga", 0.8325, 0.1655, 0.9979], ["N", 0.1653, 0.6636, 0.0122], ["N", 0.3252, 0.9974, 0.015], ["N", 0.1647, 0.1689, 0.0146], ["N", 0.3354, 0.5004, 0.0145], ["N", 0.5022, 0.8317, 0.013], ["N", 0.5014, 0.3365, 0.0144], ["N", 0.6669, 0.6658, 0.014], ["N", 0.8362, 0.0018, 0.0132], ["N", 0.6662, 0.1637, 0.0138], ["N", 0.8297, 0.4926, 0.0128], ["N", 0.9948, 0.8296, 0.0133], ["N", 0.9966, 0.3327, 0.013], ["Ga", 0.166, 0.6652, 0.0538], ["Ga", 0.3321, 0.9969, 0.0563], ["Ga", 0.1632, 0.1666, 0.0562], ["Ga", 0.3342, 0.5008, 0.0551], ["Ga", 0.5007, 0.8318, 0.0542], ["Ga", 0.504, 0.3373, 0.0559], ["Ga", 0.6675, 0.6677, 0.0547], ["Ga", 0.833, 0.0006, 0.0541], ["Ga", 0.668, 0.167, 0.0545], ["Ga", 0.8337, 0.4991, 0.0539], ["Ga", 0.9987, 0.8324, 0.0543], ["Ga", 0.9979, 0.3336, 0.0542], ["N", 0.0, 0.5, 0.0684], ["N", 0.1667, 0.8333, 0.0684], ["N", 0.0, 0.0, 0.0684], ["N", 0.1667, 0.3333, 0.0684], ["N", 0.3333, 0.6667, 0.0684], ["N", 0.3333, 0.1667, 0.0684], ["N", 0.5, 0.5, 0.0684], ["N", 0.6667, 0.8333, 0.0684], ["N", 0.5, 0.0, 0.0684], ["N", 0.6667, 0.3333, 0.0684], ["N", 0.8333, 0.6667, 0.0684], ["N", 0.8333, 0.1667, 0.0684], ["Ga", 0.0, 0.5, 0.1097], ["Ga", 0.1667, 0.8333, 0.1097], ["Ga", 0.0, 0.0, 0.1097], ["Ga", 0.1667, 0.3333, 0.1097], ["Ga", 0.3333, 0.6667, 0.1097], ["Ga", 0.3333, 0.1667, 0.1097], ["Ga", 0.5, 0.5, 0.1097], ["Ga", 0.6667, 0.8333, 0.1097], ["Ga", 0.5, 0.0, 0.1097], ["Ga", 0.6667, 0.3333, 0.1097], ["Ga", 0.8333, 0.6667, 0.1097], ["Ga", 0.8333, 0.1667, 0.1097], ["N", 0.1667, 0.6667, 0.1233], ["N", 0.3333, 1.0, 0.1233], ["N", 0.1667, 0.1667, 0.1233], ["N", 0.3333, 0.5, 0.1233], ["N", 0.5, 0.8333, 0.1233], ["N", 0.5, 0.3333, 0.1233], ["N", 0.6667, 0.6667, 0.1233], ["N", 0.8333, 1.0, 0.1233], ["N", 0.6667, 0.1667, 0.1233], ["N", 0.8333, 0.5, 0.1233], ["N", 0.0, 0.8333, 0.1233], ["N", 1.0, 0.3333, 0.1233], ["Ga", 0.1667, 0.6667, 0.1646], ["Ga", 0.3333, 1.0, 0.1646], ["Ga", 0.1667, 0.1667, 0.1646], ["Ga", 0.3333, 0.5, 0.1646], ["Ga", 0.5, 0.8333, 0.1646], ["Ga", 0.5, 0.3333, 0.1646], ["Ga", 0.6667, 0.6667, 0.1646], ["Ga", 0.8333, 1.0, 0.1646], ["Ga", 0.6667, 0.1667, 0.1646], ["Ga", 0.8333, 0.5, 0.1646], ["Ga", 0.0, 0.8333, 0.1646], ["Ga", 1.0, 0.3333, 0.1646], ["N", 0.0, 0.5, 0.1781], ["N", 0.1667, 0.8333, 0.1781], ["N", 0.0, 0.0, 0.1781], ["N", 0.1667, 0.3333, 0.1781], ["N", 0.3333, 0.6667, 0.1781], ["N", 0.3333, 0.1667, 0.1781], ["N", 0.5, 0.5, 0.1781], ["N", 0.6667, 0.8333, 0.1781], ["N", 0.5, 0.0, 0.1781], ["N", 0.6667, 0.3333, 0.1781], ["N", 0.8333, 0.6667, 0.1781], ["N", 0.8333, 0.1667, 0.1781], ["Ga", 0.0, 0.5, 0.2195], ["Ga", 0.1667, 0.8333, 0.2195], ["Ga", 0.0, 0.0, 0.2195], ["Ga", 0.1667, 0.3333, 0.2195], ["Ga", 0.3333, 0.6667, 0.2195], ["Ga", 0.3333, 0.1667, 0.2195], ["Ga", 0.5, 0.5, 0.2195], ["Ga", 0.6667, 0.8333, 0.2195], ["Ga", 0.5, 0.0, 0.2195], ["Ga", 0.6667, 0.3333, 0.2195], ["Ga", 0.8333, 0.6667, 0.2195], ["Ga", 0.8333, 0.1667, 0.2195], ["N", 0.1667, 0.6667, 0.233], ["N", 0.3333, 1.0, 0.233], ["N", 0.1667, 0.1667, 0.233], ["N", 0.3333, 0.5, 0.233], ["N", 0.5, 0.8333, 0.233], ["N", 0.5, 0.3333, 0.233], ["N", 0.6667, 0.6667, 0.233], ["N", 0.8333, 1.0, 0.233], ["N", 0.6667, 0.1667, 0.233], ["N", 0.8333, 0.5, 0.233], ["N", 0.0, 0.8333, 0.233], ["N", 1.0, 0.3333, 0.233], ["H", 0.3333, 1.0, 0.2546], ["H", 0.1667, 0.1667, 0.2546], ["H", 0.3333, 0.5, 0.2546], ["H", 0.5, 0.8333, 0.2546], ["H", 0.6667, 0.6667, 0.2546], ["H", 0.6667, 0.1667, 0.2546], ["H", 0.8333, 0.5, 0.2546], ["H", 0.0, 0.8333, 0.2546], ["H", 1.0, 0.3333, 0.2546], ["La", 0.629, 0.7842, 0.7974], ["O", 0.9931, 0.8451, 0.6729], ["O", 0.9855, 0.7431, 0.7348], ["O", 0.3162, 0.1654, 0.6335], ["O", 0.3437, 0.0177, 0.8603], ["La", 0.6537, 0.0002, 0.7251], ["O", 0.1737, 0.3538, 0.9633], ["O", 0.6204, 0.2972, 0.961], ["O", 0.487, 0.8126, 0.8512], ["La", 0.2759, 0.029, 0.6774], ["O", 0.3019, 0.3526, 0.8407], ["O", 0.1259, 0.9931, 0.7195], ["O", 0.7947, 0.3915, 0.689], ["O", 0.6132, 0.7932, 0.7485], ["Nb", 0.6274, 0.3332, 0.7617], ["O", 0.1308, 0.9952, 0.9064], ["O", 0.7245, 0.6643, 0.7009], ["O", 0.818, 0.7716, 0.8778], ["O", 0.2893, 0.6318, 0.7397], ["O", 0.4895, 0.4507, 0.6308], ["O", 0.9876, 0.4955, 0.9576], ["O", 0.733, 0.8901, 0.6324], ["O", 0.8297, 0.658, 0.6325], ["La", 0.2987, 0.0512, 0.9425], ["O", 0.7605, 0.935, 0.8405], ["O", 0.5619, 0.6754, 0.8853], ["O", 0.8781, 0.1652, 0.7541], ["O", 0.334, 0.6374, 0.9607], ["Nb", 0.2937, 0.6642, 0.7799], ["La", 0.6134, 0.6694, 0.656], ["Nb", 0.181, 0.8964, 0.7469], ["La", 0.1753, 0.6725, 0.9301], ["O", 0.9691, 0.6666, 0.9105], ["La", 0.9697, 0.5494, 0.8073], ["O", 0.1537, 0.8348, 0.9608], ["Nb", 0.0525, 0.9584, 0.8064], ["O", 0.8455, 0.5734, 0.8482], ["O", 0.5411, 0.2813, 0.7961], ["La", 0.0206, 0.5322, 0.7285], ["O", 0.0675, 0.161, 0.8034], ["La", 0.0208, 0.1785, 0.93], ["O", 0.5935, 0.8566, 0.6811], ["La", 0.4638, 0.5805, 0.7299], ["O", 0.612, 0.4381, 0.8879], ["O", 0.4448, 0.8322, 0.7876], ["La", 0.0571, 0.8106, 0.8692], ["O", 0.0035, 0.54, 0.629], ["La", 0.3313, 0.5685, 0.8572], ["O", 0.5603, 0.0974, 0.6784], ["La", 0.6215, 0.9756, 0.939], ["Nb", 0.6938, 0.5852, 0.8627], ["O", 0.8129, 0.9779, 0.9045], ["O", 0.0924, 0.2523, 0.8848], ["O", 0.8326, 0.1673, 0.6303], ["O", 0.5926, 0.5938, 0.8319], ["La", 0.2843, 0.2061, 0.8763], ["Nb", 0.3264, 0.3408, 0.6553], ["O", 0.8117, 0.123, 0.6836], ["Nb", 0.4024, 0.9024, 0.8746], ["O", 0.7001, 0.8432, 0.9605], ["O", 0.0524, 0.6372, 0.6819], ["La", 0.9757, 0.3531, 0.6605], ["Nb", 0.3379, 0.4662, 0.941], ["O", 0.6021, 0.9882, 0.8883], ["O", 0.0632, 0.3799, 0.7035], ["O", 0.6083, 0.1828, 0.7419], ["O", 0.0801, 0.0231, 0.8454], ["O", 0.5, 0.5101, 0.9612], ["O", 0.8098, 0.6355, 0.9614], ["Nb", 0.0057, 0.6938, 0.6499], ["O", 0.369, 0.9173, 0.9141], ["O", 0.2891, 0.5315, 0.9089], ["O", 0.0592, 0.8013, 0.8184], ["O", 0.8595, 0.946, 0.718], ["O", 0.233, 0.7258, 0.8759], ["O", 0.2027, 0.0233, 0.7781], ["O", 0.8196, 0.4648, 0.7661], ["O", 0.3221, 0.9272, 0.7238], ["O", 0.1551, 0.7355, 0.7692], ["Nb", 0.9004, 0.8111, 0.7086], ["O", 0.4605, 0.9929, 0.9651], ["La", 0.0555, 0.1751, 0.7171], ["O", 0.1682, 0.8381, 0.6328], ["O", 0.1858, 0.3531, 0.6324], ["Nb", 0.6787, 0.006, 0.6545], ["O", 0.2047, 0.5998, 0.8174], ["O", 0.3937, 0.4943, 0.6798], ["O", 0.307, 0.2893, 0.9253], ["O", 0.4063, 0.5689, 0.7843], ["La", 0.3524, 0.3303, 0.7936], ["La", 0.7777, 0.4559, 0.9323], ["O", 0.8305, 0.1593, 0.9588], ["Nb", 0.628, 0.2852, 0.6706], ["O", 0.6738, 0.3213, 0.6325], ["La", 0.9601, 0.1611, 0.8473], ["O", 0.1941, 0.1911, 0.6783], ["O", 0.0418, 0.0234, 0.9616], ["O", 0.5369, 0.9901, 0.6293], ["O", 0.4687, 0.2929, 0.6803], ["O", 0.1762, 0.2994, 0.7581], ["O", 0.4743, 0.6854, 0.6204], ["La", 0.8941, 0.8232, 0.9323], ["O", 0.5147, 0.4087, 0.7498], ["Nb", 0.0123, 0.2738, 0.7799], ["Nb", 0.6763, 0.8632, 0.8752], ["O", 0.0735, 0.4641, 0.7719], ["O", 0.9315, 0.3024, 0.8144], ["O", 0.8805, 0.874, 0.7911]]}, "definitions": "The barrier for holes is the channel's valence edge less the insulator's, and that for electrons is the insulator's conduction edge less the channel's. By our own rule, the glass's valence edge passes over one filled level for every 20 anions, which in oxides usually puts it 0.2 to 0.7 eV under the highest, and with nitrogen can put it further. Its conduction edge passes over up to as many empty levels that are spread over fewer than ten atoms.", "run_times": ["r²SCAN and HSE06 on the channel's crystal (4 atoms): 11 s on 16 vCPUs (Intel Xeon).", "melt, quench and vibrations of the glass with PET-MAD, 6 runs (93 atoms): 1,767 to 1,867 s each on 4 vCPUs (AMD EPYC).", "r²SCAN relaxation of the glass in the DFT code, 6 runs (93 atoms): 108 to 1,068 s each on 16 vCPUs (AMD EPYC, Intel Xeon).", "levels of the glass in the DFT code, once with HSE06 and twice with dielectric-dependent PBE0, 6 runs (93 atoms): 224 to 519 s each on 16 vCPUs (AMD EPYC, Intel Xeon).", "melt and quench of the insulator on the channel with PET-MAD, 10 runs (276 atoms): 713 to 1,403 s each on 16 vCPUs (AMD EPYC, Intel Xeon).", "r²SCAN relaxation of the stack in the DFT code, 10 runs (366 atoms): 435 to 1,606 s each on 16 vCPUs (AMD EPYC, Intel Xeon)."]}